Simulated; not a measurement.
{"material": "amorphous Ge₃₂Sb₁₅Te₅₃", "family": "selector and phase-change alloys", "design": {"base": "Te", "second": "Sb", "second_percent": 15, "third": "Ge", "third_percent": 32, "fourth": null, "fourth_percent": 0}, "nominal_atomic_percent": {"Ge": 32.0, "Sb": 15.0, "Te": 53.0}, "method": "A learned potential (a NEP) cooled 6 melts of about 100 atoms (starting temperature 1200 K) at 0.7 to 2.1 K/ps, under 0.3 GPa, and another, PET-MAD, annealed them. r²SCAN+rVV10 then relaxed each glass's atoms and volume at 0 K. The melts were cooled under a load, which was chosen to bring six trial glasses near their measured densities. So fast a quench leaves more disorder than a real glass has, and the composition may really crystallise or unmix. The cells were relaxed in r²SCAN+rVV10 at one k-point, without spin, first by VASP and then more tightly by our DFT code, which moved a cell's atoms by up to 0.70 Å. The density, the neighbours, the spectrum and HSE06's levels are our DFT code's, of the cells as it left them. The moduli, the formation energy and any dielectric constant are VASP's, of the cells as VASP had left them. A cell counts as relaxed if no force is over 0.15 eV/Å. A learned potential proposes how the ions follow a strain or a field, and directions in which it slides are pinned. That can leave one cell's modulus a fifth too high. The moduli are Voigt's averages, an upper bound. Neighbours are counted within 0.4 Å of the sum of their covalent radii but not across four-membered rings, and their means are over the atoms. The mean bond length averages each kind of bond's median. The formation energy is from the elements' crystals and molecules, whose runs had their own cutoff and k-meshes, with no correction. The electrons' responses are plain r²SCAN's. The spectrum is our DFT code's, of independent electrons on a 2×2×2 mesh, with the empty bands raised by HSE06's shift. Tauc's line is fitted where α is 100,000 to 400,000 per cm. The index is at 1550 nm, from that spectrum alone. The index leaves out the defects' absorption, below the Tauc gap or under 0.25 eV in r²SCAN. A nearly gapless cell's index can be a fifth from the others'. The gap between a cell's HSE06 levels is left out where its gap at Γ in r²SCAN+rVV10 is under 0.25 eV, as such a cell may have a lower state with spin.", "check_against_measurements": {"summary": "Against measurements on chalcogenide films and glasses, this method's mean error, and its root-mean-square error in a change, were: density 3% low and 4% (32 cases, and 1 with no value); Young's modulus 14% low and 20% (32 cases); index 7% high and 11% (18 cases); dielectric constant κ 4% high and 24% (8 cases, and 2 with no value); Tauc gap 22% low and 29% (27 cases). Over amorphous materials of all sorts, they were 1% high and 2% for 50 bond lengths, and 1% high and 13% for 53 coordination numbers. Between like materials the Tauc gap did no better than predicting no change. There were too few cases to judge dielectric constant κ. No formation energy or thermal conductivity was compared. The check didn't have our DFT code's relaxation, spectra and levels, so the errors with those are untested.", "properties": {"density": {"bar": "met", "least_change_taken_as_resolved": "10%"}, "Young's modulus": {"bar": "missed, with an error in a change of 20%, against a bar of 13% and 44% for predicting no change", "least_change_taken_as_resolved": "22%"}, "refractive index": {"bar": "missed, with an error in a change of 11%, against a bar of 3.5% and 22% for predicting no change", "least_change_taken_as_resolved": "13%"}, "mean bond length": {"bar": "missed, with an error in a change of 2.7% among films, against a bar of 2% and 22% for predicting no change", "least_change_taken_as_resolved": "4%"}, "mean coordination number": {"bar": "missed, with an error in a change of 13% (15% among films), against a bar of 10% and 69% for predicting no change", "least_change_taken_as_resolved": "17%"}}, "failed": {"Tauc gap, between like materials": "an error in a change of 29%, against a bar of 9% and 24% for predicting no change"}}, "density_g_per_cm3": {"mean": 5.651, "standard_error": 0.031, "cells": 6}, "youngs_modulus_gpa": null, "refractive_index": null, "tauc_gap_ev": {"mean": 0.487, "standard_error": 0.053, "cells": 6}, "mean_coordination": {"mean": 2.876, "standard_error": 0.018, "cells": 6}, "mean_bond_length_angstrom": {"mean": 2.775, "standard_error": 0.009, "cells": 6}, "formation_energy_ev_per_atom": {"mean": 0.045, "standard_error": 0.003, "cells": 6}, "reuss_lower_bound_on_youngs_modulus_gpa": null, "neighbours": {"Ge": {"Ge": {"number": 0.513, "median_distance_angstrom": 2.558}, "Sb": {"number": 0.141, "median_distance_angstrom": 2.716}, "Te": {"number": 2.77, "median_distance_angstrom": 2.737}}, "Sb": {"Ge": {"number": 0.3, "median_distance_angstrom": 2.716}, "Sb": {"number": 0.4, "median_distance_angstrom": 2.931}, "Te": {"number": 2.611, "median_distance_angstrom": 2.9}}, "Te": {"Ge": {"number": 1.669, "median_distance_angstrom": 2.737}, "Sb": {"number": 0.741, "median_distance_angstrom": 2.9}}}, "spectrum": {"note": "Near and below the gap it includes the defect states that so fast a quench leaves. There one cell's transition can dominate, and so coarse a mesh can exaggerate it. Points that those lowest transitions dominate are left out.", "photon_energy_ev": [1.0, 1.5, 2.0, 2.5, 3.0, 3.5], "epsilon_2": [9.637, 14.914, 18.876, 20.268, 18.958, 16.709]}, "each_cells_hse06_gap_between_levels_at_gamma_ev": null, "hse06_shift_of_the_spectrum_ev": 0.243, "each_cells_refractive_index": null, "notes_on_the_results": {"why_null": "Values of each_cells_hse06_gap_between_levels_at_gamma_ev, youngs_modulus_gpa, reuss_lower_bound_on_youngs_modulus_gpa, refractive_index and each_cells_refractive_index that aren't known to be sound are left out.", "remarks": ["4 of the 6 melts showed Bragg peaks at first, and ended amorphous only when cooled again, faster.", "Cell 1 gave no response to a field. As VASP had left it, its gap in r²SCAN is under 0.25 eV, which is too narrow for a finite field.", "Cell 2 gave no response to a field. As VASP had left it, its gap in r²SCAN is under 0.25 eV, which is too narrow for a finite field.", "Cell 4 gave no response to a field. As VASP had left it, its gap in r²SCAN is under 0.25 eV, which is too narrow for a finite field.", "HSE06's highest filled and lowest empty levels at Γ may be a defect's.", "HSE06's shift is how much further apart it puts the six levels on each side of the gap, on average, than r²SCAN does.", "Tauc's line is fitted to the cells' mean r²SCAN spectrum of independent electrons, raised by HSE06's shift, where α is 100,000 to 400,000 cm⁻¹.", "The cells that have a spectrum have a mean density of 5.651 g/cm³."]}, "run_times": ["melt and quench on a learned NEP in LAMMPS, and an anneal on PET-MAD-S 1.6, 6 runs (96 to 102 atoms): 663 to 1,379 s each on 4 vCPUs (AMD EPYC, Intel Xeon).", "r²SCAN+rVV10 relaxation in our DFT code, 6 runs (96 to 102 atoms): 69 to 201 s each on 8 vCPUs (AMD EPYC, Intel Xeon).", "r²SCAN optical spectrum and HSE06 levels in our DFT code, 6 runs (96 to 102 atoms): 118 to 202 s each on 16 vCPUs (AMD EPYC, Intel Xeon)."]}